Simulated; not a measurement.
{"formula": "Nb(S2)(P2S6)", "space_group": "Cmce", "property": "electronic permittivity and Born charges", "method": {"name": "HSE06 perturbation theory, with the ions held, on the structure from r²SCAN+rVV10", "program": "dft", "known_error": "In our tests of HSE06 on 19 crystals without moments, the electronic permittivity was typically 2% from the measured one, and at worst 35% too low."}, "notes": ["The indices and the reflectance, at normal incidence, hold well below the gap and above the vibrations, and the polarisability is by Clausius and Mossotti's relation. A single permittivity is a mean over directions, and the single index and the reflectance follow from the mean electronic permittivity. The principal indices are listed lowest first, and the birefringence is their spread.", "Tensors have x along a and y in the plane of a and b, and a Born tensor is that of the atom at its site's listed position, with a row for each direction of the field. An element's sites are numbered in the structure's order.", "The structure's stability wasn't tested in HSE06.", "The remaining notes are on the crystal's structure and ground state.", "A real form can lie above another if it is made at high pressure or temperature. DFT can also misrank two forms, as r²SCAN puts rutile above anatase, and hcp Co above bcc.", "The gap in r²SCAN+rVV10 is typically 20 to 30% too narrow, by our tests."], "values": {"electronic_permittivity": 4.55, "refractive_index": 2.13, "principal_refractive_indices": [1.88, 2.124, 2.365], "birefringence": 0.485, "reflectance_below_the_gap": 0.131, "electronic_polarisability_Å3_per_formula_unit": 36.3, "electronic_permittivity_tensor": [[5.59, 0, 0], [0, 4.51, 0], [0, 0, 3.53]], "born_charges_e": [{"site": "Nb", "mean": 1.57, "tensor": [[2.25, 0, 0], [0, 1.8, 0.23], [0, 0, 0.66]]}, {"site": "P", "mean": 2.6, "tensor": [[3.78, 1.78, -0.02], [2.17, 2.54, -0.41], [0.03, -0.18, 1.49]]}, {"site": "S1", "mean": -0.15, "tensor": [[-0.16, 0, 0], [0, 0.13, -0.03], [0, 0.28, -0.4]]}, {"site": "S2", "mean": -0.29, "tensor": [[-0.27, 0, 0], [0, -0.57, -0.09], [0, -0.53, -0.04]]}, {"site": "S3", "mean": -1.0, "tensor": [[-1.49, -0.58, -0.34], [-0.68, -0.9, -0.02], [-0.23, 0.08, -0.62]]}, {"site": "S4", "mean": -1.17, "tensor": [[-1.37, -0.9, -0.14], [-0.68, -1.32, 0.27], [0.01, 0.26, -0.84]]}, {"site": "S5", "mean": -0.99, "tensor": [[-1.83, 0.78, 0.18], [0.99, -1.01, -0.12], [0.15, 0.15, -0.14]]}]}, "structure": {"cell": {"a": 20.206, "b": 11.619, "c": 9.576}, "sites": [["Nb", "8d", 0.0705, 0, 0], ["P", "16g", 0.1889, 0.1862, 0.0162], ["S", "8f", 0, 0.014, 0.7845], ["S", "8f", 0, 0.143, 0.1253], ["S", "16g", 0.113, 0.1896, 0.8822], ["S", "16g", 0.1668, 0.0754, 0.1673], ["S", "16g", 0.2178, 0.1476, 0.5778]], "relaxed_in": "r²SCAN+rVV10", "starting_structure": "a measured one from the Crystallography Open Database"}, "ground_state": {"method": "r²SCAN+rVV10", "program": "dft", "energy_above_hull_meV_per_atom": 10, "magnetic_order": "none"}, "notes_on_the_results": {"notes": ["Light that passes straight through the layers has indices of 2.124 and 2.365, which differ by 0.241.", "The remaining notes are on the crystal's structure and ground state.", "The crystal lies 10 meV per atom above another structure of this formula, a measured one (COD 1536801) in space group P-4n2."]}, "run_times": {"this_property": ["HSE06 single point (44 atoms, 6 k-points): 43 s on 16 vCPUs (AMD EPYC).", "HSE06 DFPT permittivity and Born charges with their ground state (44 atoms, 6 k-points, further k-points of its own for the field's response): 3.4 min on 32 vCPUs (AMD EPYC).", "Together these used 2.0 vCPU-hours."]}}